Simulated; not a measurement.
{"formula": "MnHf(SO4)3", "space_group": "R3c", "property": "refractive index and optical absorption", "method": {"name": "r²SCAN+U by independent particles, moved to HSE06's gap, without excitons, local fields, phonons or spin–orbit coupling", "program": "dft", "known_error": "We have no test on magnets, and in our tests on 54 other crystals with direct gaps over 1.2 eV, it missed the refractive index measured below the gap by 3% on average."}, "notes": ["In a magnet one shift for all transitions is crude, and those within an ion's own shell, which colour many such crystals, are missing.", "Spin–orbit coupling, which is left out, narrows the band gap by an estimated 0.06 eV, and may move the onsets by as much.", "The onsets share the error of HSE06's gap. We have no test on such salts of divalent manganese, and in our tests on ten ionic halides without moments, to which it gave 4 to 6 eV, HSE06 was 1.1 to 2.6 eV narrower than the measured band gap.", "Coordinates of k are in the reciprocal axes of the conventional cell.", "The remaining notes are on the crystal's structure and ground state.", "In our tests on oxides of divalent Mn or Ni, the gap in r²SCAN with a U was mostly too narrow, by up to 1.8 eV.", "r²SCAN+U can choose the wrong magnetic order, or give one to a crystal that really has none."], "values": {"refractive_index_at_long_wavelengths": 1.59, "electronic_permittivity": 2.54, "refractive_index_at_589_nm": 1.61, "birefringence_at_long_wavelengths": 0.001, "birefringence_at_589_nm": 0.001, "abbe_number": 55, "onset_of_direct_absorption_at_1_per_μm_eV": 5.56, "onset_above_band_gap_eV": 0.02, "onset_of_direct_absorption_at_10_per_μm_eV": 6.83, "direct_absorption_at_589_nm_per_μm": 0, "efficiency_of_an_ideal_solar_cell_0.5_μm_thick_by_direct_absorption_percent": 0.0}, "structure": {"cell": {"a": 8.633, "c": 23.951}, "sites": [["Mn", "6a", 0, 0, 0.0066], ["Hf", "6a", 0, 0, 0.2068], ["S", "18b", 0.0474, 0.3787, 0.273], ["O", "18b", 0.0636, 0.2228, 0.5611], ["O", "18b", 0.0566, 0.2162, 0.2558], ["O", "18b", 0.1251, 0.4669, 0.6227], ["O", "18b", 0.171, 0.4521, 0.3223]], "relaxed_in": "r²SCAN+U (U = 1.7 eV on Mn)", "starting_structure": "a guess, made by putting other elements into another crystal's structure, and relaxing or resizing it with learned potentials"}, "ground_state": {"method": "r²SCAN+U", "program": "dft", "energy_above_hull_meV_per_atom": 0, "magnetic_order": "antiferromagnetic"}, "notes_on_the_results": {"notes": ["Every transition is moved up by 1.12 eV, which makes the least direct gap 5.54 eV, as in HSE06. That is also its band gap, to within 0.02 eV.", "The transition across r²SCAN+U's least direct gap, at the zone-boundary point k = (0, 0.5, 1), is weak: its Kane energy 2|p|²/m is 0.07 eV, as a mean over polarisations (0.08 across c and 0.04 along c). That is summed over the 2 transitions within about 0.03 eV of the lowest. The first transition at that point whose mean Kane energy is 1 eV or more lies 1.82 eV higher.", "The polarisations' onsets lie close together: their spread, from where one reaches 1 per μm to where all do, is 0.01 eV.", "Up to 13 eV, the mean ε₂, smoothed, has peaks of 0.28 at 5.7 eV, 2.6 at 7.4 eV and 3.3 at 11.4 eV."]}, "run_times": {"this_property": ["HSE06 single point with band energies (34 atoms, 16 k-points, bands at 3 k-points, spin-polarised): 2.5 min on 16 vCPUs (AMD EPYC).", "r²SCAN+U single point with independent-particle optics, 2 runs (34 atoms, 108 k-points, spin-polarised): 81 s (1 k-point for the optics, 81 empty bands) and 66 min (127 empty bands) on 16 vCPUs (AMD EPYC).", "Together these used 19 vCPU-hours."]}}